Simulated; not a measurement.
{"formula": "Rb2PbI2F2", "space_group": "I4/mmm", "property": "electric field gradients and quadrupole couplings", "method": {"name": "r²SCAN+rVV10", "program": "dft", "known_error": "In our tests on 74 crystals, 83 quadrupole couplings of various elements lay typically 10% from the measured ones, and within 25% four times in five, though small ones can be far off."}, "notes": ["The gradients are for atoms at rest. Vzz is the tensor's principal value of largest size. A coupling is the size of eQVzz/h, for the isotope's tabulated quadrupole moment Q (Stone, IAEA, INDC(NDS)-0833, 2021).", "Spin–orbit coupling is left out, which can move the gradients at and beside Pb and I. In our tests it moved some heavy elements' by next to nothing, and Bi's in Bi₂Se₃ by over half.", "We haven't compared a gradient at Pb with measurement, so the known error doesn't cover it.", "The remaining notes are on the crystal's structure and ground state.", "Without spin–orbit coupling, the gap in r²SCAN+rVV10 of a halide of Tl or Pb is typically about 10% too narrow.", "With spin–orbit coupling a gap in r²SCAN+rVV10 is usually too narrow, so it needn't be nearer the real one than the gap without."], "structure": {"cell": {"a": 4.899, "c": 18.137}, "sites": [["Rb", "4e", 0, 0, 0.3858], ["Pb", "2a", 0, 0, 0], ["I", "4e", 0, 0, 0.1764], ["F", "4c", 0, 0.5, 0]], "relaxed_in": "r²SCAN+rVV10", "starting_structure": "a calculated one from the Alexandria database"}, "values": {"sites": {"Rb": {"Vzz_1e21_V_per_m2": 1.97, "asymmetry": 0.0, "isotope": "87Rb", "quadrupole_coupling_size_MHz": 6.36, "highest_NQR_line_MHz": 3.18}, "Pb": {"Vzz_1e21_V_per_m2": -23.2, "asymmetry": 0.0}, "I": {"Vzz_1e21_V_per_m2": 15.7, "asymmetry": 0.0, "Vzz_axis": "along c (towards a neighbouring Pb)", "isotope": "127I", "quadrupole_coupling_size_MHz": 261, "highest_NQR_line_MHz": 78.3}, "F": {"Vzz_1e21_V_per_m2": 4.65, "asymmetry": 0.4}}}, "ground_state": {"method": "r²SCAN+rVV10", "program": "dft", "energy_above_hull_meV_per_atom": 48, "magnetic_order": "none"}, "notes_on_the_results": {"notes": ["By Löwdin's projections, I's p orbital along the axis of Vzz holds 1.75 electrons, and the two across it 1.91 each on average. These counts move charge from anions to cations, so they compare only between sites with like neighbours, and to about 0.03 electron. In our tests an imbalance of under 0.2 electron followed the gradient poorly."]}, "run_times": {"this_property": ["r²SCAN+rVV10 single point with electric field gradients (7 atoms, 243 k-points): 6 s on 4 vCPUs (AMD EPYC).", "r²SCAN+rVV10 single point (7 atoms, 243 k-points): 7 s on 4 vCPUs (AMD EPYC).", "Together these used 52 vCPU-seconds."]}}